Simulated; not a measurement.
{"formula": "Bi4NiS7", "space_group": "C2/m", "property": "magnetic ground state among collinear orders", "method": {"name": "r²SCAN", "program": "dft", "known_error": "On insulators without a U in our tests, it told rightly whether a magnet has a net moment or is an antiferromagnet in 124 of 135, missed measured ordered moments by 0.4 μB on average, and gave an order to 9 of 22 that really have none. Its competing phases and elements may have used any of our builds. Put on one zero, their energies agreed within 0.13 meV per atom in nine of ten, but about one magnetic run in fifty ended in another state."}, "notes": ["The moments are spins alone, and a site's is that within a sphere whose radius is about 0.4 of its atom's shortest bond.", "A label such as S4 counts that element's sites, in the structure's order.", "The values with spin–orbit coupling rest on a further run, with no atom moved and the spins started along c. All the others leave it out.", "Without spin–orbit coupling, the gap in r²SCAN of a compound of Pb, Bi or Po can be far wider than the real one, as it is in PbTe and Bi₂Te₃.", "With spin–orbit coupling a gap in r²SCAN is usually too narrow, so it needn't be nearer the real one than the gap without."], "caution": "Some of these results are doubtful; see the notes after them.", "values": {"magnetic_order": "antiferromagnetic", "kind_of_order_is_decided_in_this_method": true, "net_moment_μB_per_formula_unit": 0.0, "site_moments_μB": {"Ni": [1.44, -1.44], "S4": [0.09, -0.09]}, "with_spin_orbit": {"sizes_of_spin_moments_μB": {"Ni": 1.42}}, "without_it_on_the_same_k_points": {"sizes_of_spin_moments_μB": {"Ni": 1.44}}, "list_of_orders": [{"order": "the ground state's order (spins opposed in none of the Ni–Ni pairs at 3.95 Å, all at 6.62 Å and none at 11.96 Å)", "energy_meV_per_magnetic_atom": -23}, {"order": "spins opposed in none of the Ni–Ni pairs at 3.95 Å, all at 6.62 Å and all at 11.96 Å", "energy_meV_per_magnetic_atom": -23}, {"order": "spins opposed in all of the Ni–Ni pairs at 3.95 Å, half at 6.62 Å and none at 11.96 Å", "energy_meV_per_magnetic_atom": -1.8}, {"order": "spins opposed in all of the Ni–Ni pairs at 3.95 Å, half at 6.62 Å and all at 11.96 Å", "energy_meV_per_magnetic_atom": -1.3}, {"order": "parallel spins", "energy_meV_per_magnetic_atom": 0}]}, "structure": {"cell": {"a": 12.629, "b": 3.948, "c": 11.958, "beta": 104.12}, "sites": [["Bi", "4i", 0.12, 0, 0.4208], ["Bi", "4i", 0.3201, 0, 0.1583], ["Ni", "2a", 0, 0, 0], ["S", "2d", 0, 0.5, 0.5], ["S", "4i", 0.0289, 0, 0.8138], ["S", "4i", 0.2503, 0, 0.6388], ["S", "4i", 0.3594, 0, 0.9538]], "relaxed_in": "r²SCAN", "starting_structure": "a guess, made by putting other elements into another crystal's structure, and relaxing or resizing it with learned potentials"}, "ground_state": {"method": "r²SCAN", "program": "dft", "energy_above_hull_meV_per_atom": 28}, "notes_on_the_results": {"notes": ["By their coarse meshes of k-points, the list's energies can be several meV off.", "Spins are parallel out to 3.95 Å, and opposed in all of the Ni–Ni pairs at 6.62 Å and in none at 7.90 Å. The spins form alternating (100) layers, 6.1 Å apart.", "This is the lowest state found from seven collinear starts. The list's distances and energies, per Ni, are from rougher runs with fewer k-points, on the structure relaxed from parallel spins. With the full k-points, and relaxed only where that promised a gain, this state lies 23 meV per Ni below parallel spins. Relaxing this order promised next to no gain, so its structure is the one to which the parallel start relaxed. The list leaves out further states, from −0.1 up."]}}